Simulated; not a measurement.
{"formula": "KNpH2Br8", "space_group": "P-1", "property": "relaxed structure and formation energy", "method": {"name": "r²SCAN+rVV10", "program": "dft", "known_error": "On molecular and organic crystals with hydrogen in our tests, none with a Hubbard U, it put 14 formation energies 0.1 eV per atom below their measured enthalpies, and made volumes 5% too small, on average."}, "notes": ["A learned potential took the relaxation's first steps, and DFT finished it. No distortion of lower symmetry was looked for, except any that an order of spins or orbitals brings, so the crystal may be unstable against one.", "The values with spin–orbit coupling rest on a further run, with no atom moved and the spins started along c. All the others leave it out. With Pa to Cm we haven't tested the coupling's effect on the formation energy against measurement, and it can differ much between functionals and between programs.", "The hull is built from a list of measured and predicted phases of these elements, in the same method. Most of those were relaxed by a learned potential and then loosely by DFT, which in a few left the potential's cell as it was.", "In our tests the cohesive energies of Th to Cm missed by up to 1 eV per atom.", "A label such as Br1 counts that element's sites, in the structure's order.", "The formation energy is relative to bcc K, α-Np, H₂ molecules and solid Br₂.", "Our list of phases has no other structure of this formula, so none was compared.", "A partly filled 5f shell has several states in r²SCAN, and a calculation can end in one that is up to 0.1 eV per atom above the lowest, with another gap and another ranking of the magnetic orders.", "The moments on neptunium are the spins alone, without the orbital moment, which opposes the spin and is usually as large or larger. The real moments on neptunium, and their order, may be quite different, or they may vanish.", "Neptunium has no stable isotope, so this crystal is radioactive.", "With spin–orbit coupling a gap in r²SCAN+rVV10 is usually too narrow, so it needn't be nearer the real one than the gap without.", "r²SCAN+rVV10 can choose the wrong magnetic order, or give one to a crystal that really has none."], "caution": "Some of these results are doubtful; see the notes after them.", "structure": {"cell": {"a": 6.666, "b": 7.026, "c": 9.163, "alpha": 113.66, "beta": 94.06, "gamma": 102.55}, "sites": [["K", "1a", 0, 0, 0], ["Np", "1b", 0, 0, 0.5], ["H", "2i", 0.4594, 0.536, 0.8018], ["Br", "2i", 0.0624, 0.7158, 0.2166], ["Br", "2i", 0.1442, 0.787, 0.651], ["Br", "2i", 0.3849, 0.2535, 0.5463], ["Br", "2i", 0.5077, 0.7322, 0.9509]], "relaxed_in": "r²SCAN+rVV10", "before_relaxation": {"source": "a calculated one from the Alexandria database", "space_group": "P-1", "cell": {"a": 7.426, "b": 8.155, "c": 9.383, "alpha": 112.96, "beta": 90.4, "gamma": 113.58}, "sites": [["K", "1a", 0, 0, 0], ["Np", "1b", 0, 0, 0.5], ["H", "2i", 0.4489, 0.5526, 0.7922], ["Br", "2i", 0.0591, 0.7742, 0.2233], ["Br", "2i", 0.0967, 0.8033, 0.6374], ["Br", "2i", 0.3883, 0.2648, 0.5699], ["Br", "2i", 0.4926, 0.7327, 0.936]]}}, "values": {"formation_energy_eV_per_atom": -1.073, "energy_above_hull_meV_per_atom": 41, "cohesive_energy_eV_per_atom": 2.94, "band_gap_eV": 0.87, "gap_is_direct": true, "least_direct_gap_eV": 0.87, "density_g_per_cm3": 4.03, "volume_Å3_per_atom": 31.47, "magnetic_order": "ferrimagnetic", "kind_of_order_is_decided_in_this_method": true, "net_moment_μB_per_formula_unit": 0.0, "formation_energy_with_spin_orbit_eV_per_atom": -1.082, "band_gap_with_spin_orbit_eV": 0.76, "dimensions_of_bonding": 1, "is_polar": false, "nearest_neighbours_Å": {"H–Br": 1.45, "Np–Br": 2.68, "K–Br": 3.26}, "neighbours": {"K": "6 Br (2 at 3.26, 2 at 3.31 and 2 at 3.39 Å)", "Np": "6 Br (4 at 2.68 and 2 at 2.69 Å) [NpBr₆ octahedron]", "H": "1 Br at 1.45 Å, facing 1 Br at 2.31 Å (Br–H···Br 172°)", "Br1 and Br2": "1 Np at 2.68 to 2.69 Å and 1 K at 3.26 to 3.39 Å", "Br3": "1 H at 2.31 Å (bonded to another atom) and 1 Np at 2.68 Å", "Br4": "1 H at 1.45 Å and 1 K at 3.31 Å"}, "lowest_mixture_of_other_formulas": [{"formula": "K2NpBr6", "space_group": "P2_1/c", "share_of_atoms": 0.375, "formation_energy_eV_per_atom": -1.847, "structure_is_from": "Alexandria"}, {"formula": "HBr", "space_group": "Cmc2_1", "share_of_atoms": 0.333, "formation_energy_eV_per_atom": -0.264, "structure_is_from": "the Materials Project"}, {"formula": "NpBr4", "space_group": "I4_1/a", "share_of_atoms": 0.208, "formation_energy_eV_per_atom": -1.599, "structure_is_by_analogy": true}, {"formula": "Br2", "share_of_atoms": 0.083}], "energy_above_that_mixture_meV_per_atom": 41}, "notes_on_the_results": {"notes": ["The strongest bonds, judged by their lengths, form chains, and the shortest contact between those is H–Br at 2.31 Å. Between atoms other than H it is Br–Br at 3.53 Å.", "Its opposed Np moments are equal, as in an antiferromagnet, and it counts as ferrimagnetic only because the cell that was calculated lacks the symmetry that relates their sites in the structure that is given.", "In its magnetic order, a distortion shifts atoms by up to 0.02 Å, which is averaged out in the structure that is given.", "Both edges of the gap belong to the spin of the negative moments. Its gap is called direct or indirect in the zone of the magnetic cell, which is twice as large as the crystal's primitive cell and folds its bands. r²SCAN puts the filled 5f levels of neptunium too high and the empty ones too low, so the real gap may be much wider than r²SCAN's, as it was by 1.5 to 2 eV in our tests of three dioxides."]}, "run_times": {"relaxation_and_ground_state": ["The learned potential PET-OMat, first guess at the structure, which DFT may not use (12 atoms): 10 s on 4 vCPUs (AMD EPYC).", "r²SCAN+rVV10 single point, 19 runs: from 20 s (12 atoms, 60 k-points, light settings) to 5.6 min (24 atoms, 32 k-points, spin-polarised, light settings) on 16 vCPUs, summing to 34 min.", "r²SCAN+rVV10 relaxation, with its SCF unconverged (12 atoms, 48 k-points, spin-polarised): 3.2 min on 16 vCPUs (Intel Xeon).", "r²SCAN+rVV10 relaxation (12 atoms, 48 k-points, spin-polarised, 29 steps): 29 min on 32 vCPUs (Intel Xeon).", "r²SCAN+rVV10 relaxation, 6 runs (spin-polarised): from 1.9 min (12 atoms, 120 k-points, 2 steps) to 16 min (24 atoms, 60 k-points, 6 steps) on 16 vCPUs, summing to 46 min.", "r²SCAN+rVV10 single point with band energies, 3 runs (24 atoms, spin-polarised): from 2.6 min (60 k-points, bands at 7 k-points) to 12 min (24 k-points, bands at 12 k-points) on 16 vCPUs, summing to 19 min.", "r²SCAN+rVV10+SOC single point with band energies, 2 runs (24 atoms, 24 k-points): 14 min (bands at 12 k-points) and 76 min (with a search for the band edges over many further k-points) on 16 vCPUs (Intel Xeon).", "Together these used 67 vCPU-hours."]}}